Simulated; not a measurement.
{"formula": "BiMg2VO6", "space_group": "Cmcm", "property": "vacancy", "of": {"defect": "V vacancy", "charge": 0}, "method": {"name": "r²SCAN supercell, relaxed in a fixed cell", "program": "dft", "known_error": "In 25 pure metals the vacancy's energy was 0.3 eV from the measured one on average and up to 1.1 eV off, and five vacancies other than O's in compounds with a gap were 0.2 to 1.1 eV too low; no alloy or metallic compound was checked, and of magnetic compounds only two oxides, whose O vacancies were 0.3 and 0.9 eV too high."}, "notes": ["Only the neutral defect was calculated, though in a crystal with a gap a charged one may cost less.", "The values leave out spin–orbit coupling.", "The remaining notes are on the crystal's structure and ground state.", "With spin–orbit coupling a gap in r²SCAN is usually too narrow, so it needn't be nearer the real one than the gap without."], "structure": {"cell": {"a": 7.909, "b": 12.312, "c": 5.448}, "sites": [["Bi", "4c", 0, 0.0921, 0.25], ["Mg", "8g", 0.1918, 0.4114, 0.25], ["V", "4c", 0, 0.6981, 0.25], ["O", "8e", 0.1693, 0, 0], ["O", "8f", 0, 0.3838, 0.0084], ["O", "8g", 0.1744, 0.7761, 0.25]], "relaxed_in": "r²SCAN", "starting_structure": "a calculated one from the Materials Project"}, "values": {"formation_energy_with_its_atom_put_in_its_element_eV": null, "element_as": null, "change_of_net_moment_muB": null}, "ground_state": {"method": "r²SCAN", "program": "dft", "energy_above_hull_meV_per_atom": 6, "magnetic_order": "none"}, "notes_on_the_results": {"notes": ["Its energy isn't settled. Of the 78 atoms over 5.4 Å away, it moves 1 by more than the 0.5 Å that is allowed. The largest such move is O's 0.57 Å, so the supercell may be too small for it, or the crystal unstable. In a supercell of 120 atoms that repeats every 10.9 Å, the calculation gave 13.14 eV for the vacancy, against bcc V (space group Im-3m). The vacancy is set against the supercell relaxed without it, which lies 0.02 eV under the undistorted crystal. The cell's net moment changed by 1.00 μB. A lone vacancy's energy in this crystal may be very different, so nothing here counts as a value. A learned potential (PET-OMat) gave DFT its first guess. Seven further starting structures for DFT had a new bond or two between the vacancy's anions, or one anion moved into the empty site. Those gave no clearly lower form.", "The remaining notes are on the crystal's structure and ground state.", "Without spin–orbit coupling, a wide gap in r²SCAN of an oxide of Bi is typically within about 10% of the measured edge of absorption."]}, "run_times": {"this_property": ["The learned potential PET-OMat, relaxations of a supercell with a vacancy (119 atoms, 1 defect position): 6.6 min on 16 vCPUs (AMD EPYC).", "r²SCAN relaxation in a fixed cell, 19 runs (6 k-points): from 69 s (119 atoms, 10 steps) to 4.8 min (119 atoms, spin-polarised, 15 steps) on 16 vCPUs, summing to 41 min.", "r²SCAN single point, 22 runs: from 54 s to 3.5 min (both of those: 119 atoms, 6 k-points, spin-polarised) on 16 vCPUs (AMD EPYC), summing to 35 min.", "r²SCAN single point, 2 runs (20 atoms): 10 s (36 k-points) and 14 s (96 k-points) on 4 vCPUs (AMD EPYC).", "Together these used 22 vCPU-hours.", "Its runs, timed or not, include those on the perfect crystal, but not any shared ones behind its element's energy."]}}